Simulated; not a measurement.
{"formula": "Mo2Ga2C", "space_group": "P6_3/mmc", "property": "phonon spectrum", "method": {"name": "harmonic phonons by finite displacements in r²SCAN", "program": "The DFT code for the forces and phonopy 4.13 for the interpolation, with our own scripts for the force constants and sums", "known_error": "In our tests on crystals that r²SCAN makes metals without moments, the entropy at 298 K was typically 2% from the measured one and at worst 13% too low (13 crystals), the highest optical frequency at Γ, without any longitudinal shift, typically 4% and at worst 14% (14), and the zone's boundary wasn't tested."}, "notes": ["The force constants are from frozen waves at 8 distinct wavevectors, on a superlattice that is at least 12 Å across. The softest waves were calculated again with more k-points.", "The electrons are smeared by 0.15 eV, which weakens any anomaly that comes from the Fermi surface.", "The sums over the modes are given whether or not the crystal survives to each temperature, and leave out anharmonicity, thermal expansion and the electrons' part.", "The k-points can move a metal's low modes far: in our tests a denser mesh raised one by half in one metal, and made a large imaginary one real in another.", "An instability that the Fermi surface causes between the calculated wavevectors could be missed, as could a weak one to a uniform strain.", "The Debye temperature is that of a Debye spectrum with the same mean frequency, and can lie far from the usual one, which rests on the sound waves.", "The dispersion's lines are in the reciprocal axes of the conventional cell, and run from Γ up to the wave that doubles the primitive cell. A point with * is interpolated, which is least sure for the lowest branches, and can make a real mode imaginary."], "structure": {"cell": {"a": 3.048, "c": 17.96}, "sites": [["Mo", "4f", "1/3", "2/3", 0.0652], ["Ga", "4f", "1/3", "2/3", 0.6817], ["C", "2a", 0, 0, 0]], "relaxed_in": "r²SCAN", "starting_structure": "a calculated one from the Materials Cloud three-dimensional crystals database, as copied in the data set Massive Atomic Diversity"}, "values": {"has_imaginary_modes": false, "highest_frequency_cm-1": 657, "optical_frequencies_at_gamma_cm-1": [47, 47, 72, 72, 79, 79, 93, 93, 96, 96, 109, 140, 182, 182, 182, 182, 206, 237, 277, 297, 313, 582, 582, 582, 582, 620, 622], "frequencies_at_zone_boundary_cm-1": {"A": [30, 30, 30, 30, 63, 63, 77, 77, 77, 77, 94, 94, 94, 94, 177, 177, 183, 183, 183, 183, 263, 263, 311, 311, 582, 582, 582, 582, 622, 622], "M": [81, 81, 83, 84, 128, 129, 135, 137, 157, 159, 177, 178, 195, 202, 203, 203, 203, 209, 251, 252, 253, 271, 275, 285, 546, 546, 573, 573, 656, 657], "L": [81, 81, 83, 83, 129, 129, 136, 136, 158, 158, 177, 177, 200, 200, 203, 203, 205, 205, 251, 251, 261, 261, 282, 282, 546, 546, 573, 573, 656, 656]}, "dispersion_cm-1": {"(ζ, 0, 0)": {"ζ = 0": [0, 0, 0, 47, 47, 72, 72, 79, 79, 93, 93, 96, 96, 109, 140, 182, 182, 182, 182, 206, 237, 277, 297, 313, 582, 582, 582, 582, 620, 622], "ζ = 1/4": [68, 76, 77, 81, 91, 93, 116, 118, 127, 137, 139, 140, 154, 178, 181, 202, 203, 208, 225, 244, 255, 266, 289, 291, 568, 569, 611, 611, 637, 638], "ζ = 1/2": [81, 81, 83, 84, 128, 129, 135, 137, 157, 159, 177, 178, 195, 202, 203, 203, 203, 209, 251, 252, 253, 271, 275, 285, 546, 546, 573, 573, 656, 657]}, "(ζ, ζ, 0)": {"ζ = 0": [0, 0, 0, 47, 47, 72, 72, 79, 79, 93, 93, 96, 96, 109, 140, 182, 182, 182, 182, 206, 237, 277, 297, 313, 582, 582, 582, 582, 620, 622], "ζ = 1/3*": [110, 112, 120, 120, 120, 122, 136, 136, 159, 159, 187, 187, 190, 190, 203, 205, 221, 221, 226, 226, 272, 272, 285, 287, 551, 552, 615, 615, 616, 616], "ζ = 1/2": [81, 81, 83, 84, 128, 129, 135, 137, 157, 159, 177, 178, 195, 202, 203, 203, 203, 209, 251, 252, 253, 271, 275, 285, 546, 546, 573, 573, 656, 657]}, "(0, 0, ζ)": {"ζ = 0": [0, 0, 0, 47, 47, 72, 72, 79, 79, 93, 93, 96, 96, 109, 140, 182, 182, 182, 182, 206, 237, 277, 297, 313, 582, 582, 582, 582, 620, 622], "ζ = 1/4*": [16, 16, 33, 42, 42, 74, 74, 79, 79, 91, 93, 93, 95, 95, 156, 182, 182, 182, 182, 195, 248, 272, 304, 313, 582, 582, 582, 582, 620, 622], "ζ = 1/2": [30, 30, 30, 30, 63, 63, 77, 77, 77, 77, 94, 94, 94, 94, 177, 177, 183, 183, 183, 183, 263, 263, 311, 311, 582, 582, 582, 582, 622, 622]}}, "density_of_states": {"bin_width_cm-1": 40, "percent_of_modes": [0, 5, 16, 17, 15, 12, 10, 5, 0, 0, 0, 0, 0, 2, 8, 7, 3]}, "mean_frequency_cm-1": 258, "mean_frequency_by_element_cm-1": {"Mo": 211, "Ga": 143, "C": 583}, "debye_temperature_of_the_mean_frequency_K": 495, "widest_gap_cm-1": 233, "branch_groups": [{"branches": 24, "range_cm-1": [0, 313], "kinetic_energy_percent": {"Ga": 50, "Mo": 49}}, {"branches": 6, "range_cm-1": [546, 657], "kinetic_energy_percent": {"C": 96}}], "zero_point_energy_meV_per_atom": 48.0, "vibrational_free_energy_meV_per_atom": {"50 K": 48, "100 K": 45, "200 K": 31, "298 K": 7, "600 K": -105, "1000 K": -311}, "vibrational_entropy_J_per_K_mol_atoms": {"50 K": 2.2, "100 K": 8.2, "200 K": 19.1, "298 K": 27.1, "600 K": 43.0, "1000 K": 55.4}, "isochoric_heat_capacity_J_per_K_mol_atoms": {"50 K": 5.2, "100 K": 12.4, "200 K": 18.6, "298 K": 21.3, "600 K": 23.8, "1000 K": 24.5}, "isochoric_specific_heat_at_298_K_J_per_g_K": 0.31, "mean_on_site_force_constant_N_per_m": {"Mo": 282, "Ga": 103, "C": 246}, "rms_displacement_along_one_axis_at_298_K_Å": {"Mo": 0.054, "Ga": 0.093, "C": 0.065}, "rms_displacement_along_one_axis_at_0_K_Å": {"Mo": 0.031, "Ga": 0.045, "C": 0.051}, "rms_displacement_by_axis_at_298_K_Å": {"Mo": {"c": 0.055, "perpendicular to c": 0.053}, "Ga": {"c": 0.06, "perpendicular to c": 0.105}, "C": {"c": 0.068, "perpendicular to c": 0.063}}}, "ground_state": {"method": "r²SCAN", "program": "dft", "energy_above_hull_meV_per_atom": 22, "magnetic_order": "none"}, "notes_on_the_results": {"notes": ["The zone's boundary is listed only where a wave doubles the cell. The softest mode there has 57% of its kinetic energy on Mo and 39% on Ga, and moves the atoms mostly perpendicular to c."]}, "run_times": {"this_property": ["r²SCAN single point, 2 runs (10 atoms): 17 s (768 k-points) and 30 s (1,600 k-points) on 4 vCPUs (AMD EPYC).", "r²SCAN single point, 41 runs: from 26 s (10 atoms, 768 k-points) to 2.7 min (40 atoms, 192 k-points) on 16 vCPUs (AMD EPYC), summing to 66 min.", "phonopy, phonon spectrum and thermal properties from given force constants (10 atoms): 2 s on 4 vCPUs (AMD EPYC).", "phonopy, phonon density of states from given force constants (10 atoms): 2 s on 4 vCPUs (AMD EPYC).", "phonopy, phonon dispersion from given force constants (10 atoms): 2 s on 4 vCPUs (AMD EPYC).", "Together these used 18 vCPU-hours."]}}